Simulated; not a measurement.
{"formula": "La2Ag6Zn3", "space_group": "P-62m", "property": "Bader charges", "method": {"name": "r²SCAN, with Bader's analysis of the density", "program": "our DFT code", "known_error": "In our tests on over 100 crystals, our DFT code's and VASP's mean charges of an element differed by 0.01 e in the median, and by about 0.3 e at most, in perchlorates, where our DFT code's match a calculation with all the electrons."}, "notes": ["A Bader charge is not an oxidation state: in a salt it's usually smaller, and in an alloy it also counts how the atoms share the space.", "Our own script averages the atoms' charges, and gives any maximum of the density on a bond between two like atoms of a non-metal or metalloid to those atoms.", "Electrons between the atoms, as in an electride, count as an atom's unless the density has a maximum there."], "structure": {"cell": {"a": 7.852, "c": 4.36}, "sites": [["La", "2c", "1/3", "2/3", 0], ["Ag", "3f", 0.2042, 0, 0], ["Ag", "3g", 0.719, 0, 0.5], ["Zn", "3g", 0.3858, 0, 0.5]], "relaxed_in": "r²SCAN", "starting_structure": "a calculated one from the Alexandria database"}, "values": {"mean_charges_e": {"La": 1.51, "Ag": -0.42, "Zn": -0.17}, "mean_basin_volumes_Å3": {"La": 24.0, "Ag": 21.8, "Zn": 17.9}}, "ground_state": {"method": "r²SCAN", "program": "our DFT code", "energy_above_hull_meV_per_atom": 69, "magnetic_order": "none"}, "run_times": {"this_property": ["Our DFT code, r²SCAN single point with Bader charges (11 atoms, 588 k-points): 74 s on 4 vCPUs (Intel Xeon)."]}}